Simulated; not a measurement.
{"formula": "Tl3PaS4", "space_group": "Cmmm", "property": "orbital make-up of the electronic states", "method": {"name": "r²SCAN+rVV10, with Löwdin's projections of the states", "program": "our DFT code", "known_error": "In our tests on 61 crystals, our DFT code and VASP agreed within 0.05 eV on a centre and 1 point on a share nine times in ten, but another choice of orbitals often changes a share by 10 to 60% of itself, and typically moves a centre by 0.1 eV, or by 0.3 for an early metal's d and 0.7 for a metal's p."}, "notes": ["Our DFT code projects the states on free atoms' orbitals, made orthogonal by Löwdin's method, and our own script averages over energy, so counts and shares are approximate.", "A shell's centre is the mean energy of the middle 80% of its filled states, over all its element's atoms, and its marks are the means around their 10% and 90% points. Its count includes its share of the bonds, so a formally empty shell has one too.", "Energies are from the valence-band top, and states are counted down to −12 eV, or −17 for Tl 6s, Tl 6p, Pa 6d and S 3p. A shell may have gaps between its marks, so its centre is a mean and needn't be a level. Weight in a distant band can pull a mark far out, and the centre too.", "In reality the 5f states of Pa are much changed by spin–orbit coupling and by correlation, which are left out, so their figures are only a rough guide.", "The shares of the highest filled and the lowest empty state are means over any states that are degenerate with them. Those within 0.3 eV can differ, since a flatter band nearby can outweigh that state.", "The rest of the states lies in shells that aren't named, such as most elements' outer s, or in no orbital, as between the atoms. Most metals' empty p shells aren't projected on, so their neighbours' counts and shares take in part of that weight.", "The d shell of Pa is wide enough to take in part of the neighbours' states, so its weight in the filled states can be too high.", "These states are calculated without spin–orbit coupling, which would split Tl 6p, and could mix or swap the make-up of the band edges.", "The remaining notes are on the crystal's structure and ground state.", "Few compounds of Pa have been made, so a missing competing phase is likelier than usual.", "The ground state's two gaps alone don't show whether spin–orbit coupling has inverted the bands.", "Without spin–orbit coupling, a narrow gap in r²SCAN+rVV10 of a compound of Sb, Te, Hg or Tl can be too wide as well as too narrow.", "With spin–orbit coupling a gap in r²SCAN+rVV10 is usually too narrow, unless the bands are inverted, so it needn't be nearer the real one than the gap without."], "structure": {"cell": {"a": 8.913, "b": 12.277, "c": 4.118}, "sites": [["Tl", "2a", 0, 0, 0], ["Tl", "4f", 0.25, 0.25, 0.5], ["Pa", "2b", 0.5, 0, 0], ["S", "4h", 0.2972, 0, 0.5], ["S", "4i", 0, 0.2926, 0]], "relaxed_in": "r²SCAN+rVV10", "starting_structure": "a calculated one from the Open Quantum Materials Database"}, "values": {"filled_shells": {"Tl 6s": {"electrons_per_atom": 1.9, "centre_eV": -4.65, "lower_mark_eV": -6.4, "upper_mark_eV": -0.9}, "Tl 6p": {"electrons_per_atom": 0.9, "centre_eV": null, "lower_mark_eV": null, "upper_mark_eV": -1.9}, "Pa 6d": {"electrons_per_atom": 2.7, "centre_eV": null, "lower_mark_eV": null, "upper_mark_eV": -1.5}, "Pa 5f": {"electrons_per_atom": 1.6, "centre_eV": -1.91, "lower_mark_eV": -3.7, "upper_mark_eV": -0.7}, "S 3p": {"electrons_per_atom": 4.4, "centre_eV": -2.7, "lower_mark_eV": -4.8, "upper_mark_eV": -1.3}}, "shares_within_0.3_eV_of_the_valence_band_top_percent": {"S 3p": 41, "Tl 6s": 31, "Pa 5f": 18, "Pa 6d": 7, "Tl 6p": 1, "the rest": 2}, "shares_within_0.3_eV_of_the_conduction_band_bottom_percent": {"Pa 5f": 84, "Tl 6p": 9, "Pa 6d": 4, "S 3p": 1, "the rest": 2}, "shares_of_the_highest_filled_state_percent": {"S 3p": 39, "Pa 5f": 32, "Tl 6s": 27, "the rest": 2}, "shares_of_the_lowest_empty_state_percent": {"Pa 5f": 73, "Tl 6p": 20, "Pa 6d": 3, "S 3p": 2, "the rest": 2}}, "ground_state": {"method": "r²SCAN+rVV10", "program": "our DFT code", "energy_above_hull_meV_per_atom": 0, "magnetic_order": "none"}, "notes_on_the_results": {"notes": ["Part of Tl 6p lies far down, among the s bands, which pull its lower mark down to −12.5 eV, and can pull its centre too, which comes out at −4.70 eV, so neither is given as a value.", "Part of Pa 6d lies far down, among the s bands, which pull its lower mark down to −12.8 eV, and can pull its centre too, which comes out at −4.96 eV, so neither is given as a value."]}, "run_times": {"this_property": ["Our DFT code, r²SCAN+rVV10 single point with density of states (8 atoms, 112 k-points, 896-point k-mesh for the density of states): 15 s on 16 vCPUs (AMD EPYC)."]}}